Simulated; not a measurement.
{"material": "amorphous Si oxynitride with 13% N", "nominal_atomic_percent": {"N": 8.48, "O": 56.77, "Si": 34.75}, "how_its_cells_were_made": "The learned potential PET-MAD-S 1.6 cooled 6 melts of about 97 atoms (starting temperature 4000 to 4500 K) at 88 to 99 K/ps, with its pressure corrected to DFT's, to 45% of their starting temperature, and then to 300 K in a few ps. VASP, in r²SCAN+rVV10 without spin, then relaxed each glass's atoms and volume at 0 K. Springs kept the hot anions from pairing. So fast a quench leaves more disorder than a real glass has, and the composition may really crystallise or unmix.", "cell": "Number 4 of 6. One cell's values scatter about the glass's.", "atoms_in_the_cell": {"N": 8, "O": 54, "Si": 33}, "structure": {"method": "A learned potential's quench, last relaxed in r²SCAN+rVV10 by our DFT code.", "cubic_cell_side_angstrom": 11.176, "positions_angstrom": {"N": [[6.48, 0.07, 4.98], [9.63, 7.5, 2.75], [2.52, 0.79, 10.68], [6.33, 5.51, 9.01], [0.59, 4.55, 5.43], [3.89, 10.39, 5.71], [8.18, 0.81, 10.96], [0.55, 3.1, 3.25]], "O": [[8.63, 9.06, 7.53], [2.49, 10.34, 8.35], [3.77, 1.33, 8.31], [4.57, 10.5, 9.92], [5.12, 5.16, 2.04], [3.49, 8.24, 7.17], [9.72, 5.02, 3.46], [5.23, 9.58, 3.37], [2.69, 9.32, 3.42], [7.36, 2.88, 1.39], [1.57, 9.82, 5.85], [9.03, 3.37, 10.64], [10.64, 0.75, 3.49], [6.21, 6.82, 0.26], [7.55, 6.78, 6.93], [7.05, 4.41, 6.41], [0.26, 3.67, 0.6], [6.85, 7.04, 2.81], [0.64, 5.67, 2.22], [4.77, 3.68, 8.24], [4.35, 7.62, 2.02], [5.53, 8.1, 9.17], [9.38, 3.32, 5.14], [9.57, 5.55, 0.83], [7.73, 9.57, 3.04], [2.36, 6.24, 6.2], [10.91, 0.64, 10.76], [10.68, 5.1, 9.7], [9.64, 9.73, 10.03], [6.58, 2.56, 3.96], [5.63, 10.38, 7.59], [2.81, 3.11, 6.54], [0.63, 3.54, 7.88], [0.17, 7.25, 5.05], [6.59, 2.89, 10.03], [7.18, 9.99, 9.55], [8.76, 8.15, 4.92], [4.82, 2.61, 1.9], [4.53, 4.24, 10.86], [5.1, 2.07, 6.14], [10.99, 9.5, 3.67], [7.7, 2.0, 6.42], [8.07, 7.56, 9.68], [5.0, 6.08, 6.64], [6.4, 0.56, 2.31], [11.1, 6.11, 7.41], [6.42, 8.8, 5.8], [9.71, 10.37, 1.41], [4.1, 7.47, 4.64], [2.69, 4.07, 1.64], [0.6, 1.94, 5.65], [9.27, 4.07, 7.65], [2.08, 0.66, 3.99], [1.04, 10.89, 1.66]], "Si": [[4.11, 2.53, 7.32], [10.82, 10.65, 2.51], [6.49, 10.58, 3.39], [6.54, 6.99, 9.85], [6.43, 5.64, 7.27], [8.06, 8.01, 3.18], [1.22, 3.25, 6.4], [3.3, 0.2, 9.37], [5.68, 9.73, 9.08], [10.37, 8.12, 4.17], [1.17, 0.37, 0.18], [6.31, 2.18, 2.39], [3.78, 7.01, 6.16], [4.07, 8.47, 3.36], [7.8, 2.37, 11.03], [2.54, 10.41, 4.63], [8.45, 9.07, 9.19], [10.68, 4.7, 8.15], [0.74, 1.59, 4.06], [7.82, 8.25, 6.38], [10.19, 5.97, 2.24], [10.6, 3.98, 4.32], [9.46, 11.04, 11.07], [10.17, 4.38, 11.03], [1.11, 4.1, 1.93], [5.57, 4.05, 9.6], [5.57, 10.22, 6.0], [0.78, 6.1, 6.03], [4.27, 3.99, 1.27], [6.48, 1.73, 5.37], [8.39, 3.47, 6.43], [2.83, 9.71, 6.92], [5.63, 6.65, 1.74]]}}, "density": {"method": "The volume that VASP's r²SCAN+rVV10 gave after the learned potential's quench.", "known_error": "It was 4% from the measured density (root mean square) in 45 oxide glasses and dense films.", "g_per_cm3": 2.26}, "thermal_conductivity": {"method": "Calculated by the harmonic theory of Allen and Feldman, in r²SCAN+rVV10 without spin, by our plane-wave PAW DFT code. That relaxed the cell's atoms again at its volume, to 0.003 eV/Å, and found its force constants by perturbation theory, at 500 eV and Γ. They were interpolated to 4×4×4 wavevectors, with the long-ranged forces of the Born charges. A mode's diffusivity sums its couplings to the others by the heat flux, and we gave that sum's delta function a Gaussian's standard deviation of 1.6 meV, which is four spacings of the lower half of the modes. The modes have Bose–Einstein statistics, and the structure is frozen at every temperature. Anharmonicity, the long free paths of sound waves, any electrons' heat and a film's interfaces are left out.", "known_error": "It usually reads low, and it failed its check on films. For about 55 bulk oxide glasses at room temperature, it gave a median 0.8 of the measured value, and 0.65 to 1.1 for eight in ten. About a quarter of those were measured as diffusivities, which we multiplied by our own heat capacities. For 19 oxide and nitride films the median was 0.8 too, but that range was 0.5 to 1.6, and it predicted the changes between one laboratory's films no better than assuming none. In–Zn and In–Ga–Zn oxides read 0.45 to 0.75, and no oxide of Hf or Zr could be checked. Other temperatures are nearly unchecked, and the cold values can be much lower still, as Si₃N₄'s was at 100 K.", "at_300_k_w_per_m_k": 0.919, "along_x_y_and_z_at_300_k_w_per_m_k": [0.903, 0.88, 0.976], "by_temperature_w_per_m_k": {"100 K": 0.427, "150 K": 0.614, "200 K": 0.747, "250 K": 0.845, "300 K": 0.919, "400 K": 1.02, "500 K": 1.09, "600 K": 1.13}}, "dielectric_response": {"method": "Perturbation theory in r²SCAN+rVV10 by our DFT code, on a shifted 2×2×2 mesh, with the ions' part from the harmonic modes at Γ. One soft mode can dominate that part in a cell.", "known_error": "These weren't themselves checked against measurements. In 356 oxide cells both constants were a median 2% above those of a method in VASP, whose static constant erred by about 25% against measured oxides. That one was 1.6 to 1.8 times too high for five of nine films with much La or Zr, and only 0.4 to 0.6 of the four highest measured constants, those of Nb₂O₅, SrTa₂O₆, LaLuO₃ and a bismuth borate.", "electronic_dielectric_constant": 2.3, "static_dielectric_constant": 4.16, "mean_born_charges_e": {"N": -1.92, "O": -1.66, "Si": 3.18}}, "run_times": ["r²SCAN+rVV10 relaxation, perturbation theory with a field and Allen–Feldman sums in our DFT code (95 atoms): 435 s on 16 vCPUs (AMD EPYC)."]}